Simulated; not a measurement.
{"formula": "SrAs2O6", "space_group": "P-31m", "property": "point defect", "of": {"defect": "Li on Sr's site"}, "method": {"name": "DD-RSH-CAM supercell at one k-point, with the atoms held where r²SCAN left them after a search in PBEsol, and corrected for its size", "program": "VASP 6.6.1, with our DFT code for the band gap and the permittivities, and pydefect 0.10.1 for the correction", "known_error": "Four deep acceptors' levels were 0.4 to 1.2 eV deeper than measured."}, "notes": ["Charges from +3 to −1 were calculated, in a supercell of 72 atoms whose images lie 9.7 Å apart. There, at one mean-value k-point, away from Γ, VASP relaxed 18 defect structures with PBEsol, and then, with r²SCAN, the best at each charge that the defect held. A relaxation stops, often at its first step in the second functional, once it is predicted to gain under 4 meV more in the first or 8 meV in the second, and that gain is counted. One that runs out of steps may have up to 50 meV left. The size correction (after Kumagai and Oba) uses a static permittivity of 6.9 to 11.0 by axis.", "VASP then ran DD-RSH-CAM on four of the defect's structures and on the perfect cell, with the atoms held. Those are the states that were stable in r²SCAN or might become so, and the hybrid hasn't tested any other charge. The valence-band top is the perfect cell's highest level, moved by r²SCAN's step from its k-point to the true top, and the gap of 7.6 eV is DD-RSH-CAM's by our DFT code. DD-RSH-CAM's share of exact exchange falls from 100% at short range to 31% at long range, which is the inverse of the crystal's electronic permittivity, and is half way between at 0.3 Å.", "This Li has no valence electron left to give once the defect's charge is −1, so at +1 the further holes are on the host's atoms. Only the nearest neighbours are listed, so longer bonds may be left out.", "The remaining notes are on the crystal's structure and ground state.", "The gap in r²SCAN is typically 20 to 30% too narrow, by our tests."], "caution": "Some of these results are doubtful; see the notes after them.", "structure": {"cell": {"a": 4.871, "c": 5.461}, "sites": [["Sr", "1a", 0, 0, 0], ["As", "2d", "1/3", "2/3", 0.5], ["O", "6k", 0.3829, 0, 0.31]], "relaxed_in": "r²SCAN", "starting_structure": "a calculated one from the Materials Project"}, "values": {"host_band_gap_eV": 7.61, "stable_charges": [1, 0, -1], "transition_levels": [{"charges": "+1/0", "above_valence_band_eV": 2.65, "below_conduction_band_eV": 4.95}, {"charges": "0/-1", "above_valence_band_eV": 2.79, "below_conduction_band_eV": 4.82}]}, "ground_state": {"method": "r²SCAN", "program": "our DFT code", "energy_above_hull_meV_per_atom": 0, "magnetic_order": "none"}, "notes_on_the_results": {"notes": ["As the Fermi level rises through the gap, the defect's charge goes from +1 to 0, then −1. (+1/0) lies 2.65 eV above the valence-band top and 4.95 eV below the conduction-band bottom. (0/−1) lies 2.79 eV above the valence-band top and 4.82 eV below the conduction-band bottom.", "Counting from the valence-band top, the study from r²SCAN's energies, in HSE06's gap of 5.6 eV, has (+1/0) unsettled at 0.77 eV; (0/−1) at 1.54 eV. That puts (0/−1) 4.05 eV below HSE06's conduction-band bottom. That study's energy at a charge of 0 isn't plain r²SCAN's, whose self-interaction tends to spread a carrier. The trapped hole's energy is taken from its orbital, as calculated in the same structure without that carrier.", "At a charge of −1, it has 3 O at 2.06 Å, where Sr had 6 O at 2.52 Å (of which 3 O are now 3.04 Å away), and lies 0.7 Å off the site. At a charge of 0, with one unpaired electron and 86% of the atoms' spin on one O, it has 3 O at 2.01 Å, where Sr had 6 O at 2.52 Å (of which 3 O are now 3.10 to 3.14 Å away), and lies 0.9 Å off the site. At a charge of +1, it has 3 O at 1.99 to 2.02 Å, where Sr had 6 O at 2.52 Å (of which 3 O are now 2.88 to 3.17 Å away), and lies 0.9 Å off the site, and one O atom has moved 1.2 Å off its site, and two O have formed a bond of 1.52 Å.", "At a charge of +1, DD-RSH-CAM leaves a force of 1.7 eV/Å, net of any in the perfect cell, on an atom, so that state might gain up to some tenths of an eV by relaxing. With self-interaction taken out, the study in r²SCAN traps a hole 1.54 eV from the valence-band top, at a charge of 0. Methods can differ by half an eV or more on such a carrier, even on one structure.", "The charge 0 is stable by only 0.07 eV, which is within this method's error, so it may not be stable at all. In the study in r²SCAN, the last hole at a charge of +1 is bound hardly more deeply, if at all, than one that traps itself in the perfect crystal, which gains 0.89 eV with its self-interaction avoided. So it may belong or pass to the host, and that charge may not be stable. In our tests on nine oxides of Zn, Cd or main-group metals, DD-RSH-CAM's gap was always wider than the measured one, by 0.7 eV on average. So this gap may be too wide, and levels may lie nearer one edge or both than is given.", "Another form of this crystal is 1 meV per atom lower, so this one may be unstable to a distortion that this supercell can't hold."]}, "run_times": {"this_property": ["Our DFT code, r²SCAN DFPT permittivity and Born charges with their ground state (9 atoms, 96 k-points, further k-points of its own for the field's response): 14 s on 4 vCPUs (AMD EPYC).", "Our DFT code, RPA@r²SCAN dielectric matrix at one q-point with its ground state (9 atoms, 2×2×2 k-mesh, 1,007 empty bands, 150 eV screening cutoff): 13 s on 16 vCPUs (Intel Xeon).", "Our DFT code, DD-RSH-CAM single point (9 atoms, 4×4×4 k-mesh): 14 s on 16 vCPUs (Intel Xeon).", "Our DFT code, DD-RSH-CAM's screened stand-in single point with band energies (9 atoms, 4×4×4 k-mesh, bands at 5 k-points): 32 s on 16 vCPUs (Intel Xeon).", "Our DFT code, r²SCAN single point (9 atoms, 96 k-points): 3 s on 4 vCPUs (AMD EPYC 9R45).", "Our DFT code, HSE06 single point with band energies (9 atoms, 4×4×4 k-mesh, bands at 5 k-points): 32 s on 16 vCPUs (Intel Xeon).", "Our DFT code, r²SCAN single point with band energies (9 atoms, 6×6×6 k-mesh, bands at 4 k-points): 6 s on 4 vCPUs (Intel Xeon).", "Our DFT code, r²SCAN DFPT Γ-point phonons, permittivity and Born charges with their ground state (9 atoms, 96 k-points, further k-points of its own for the field's response): 12 s on 16 vCPUs (AMD EPYC).", "pydefect, finite-size charge corrections, 28 runs: 2 to 4 s each on 4 vCPUs, summing to 66 s.", "Its runs, timed or not, include those on the perfect crystal, and the semilocal search for the defect's structures."]}}